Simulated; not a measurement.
{"fragment": "OH", "formula": "HO", "covered_by": "Cl*, 6 in the cell, or 6.0 a nm²", "face": "Rh(111)", "about": "Part of a network of reactions for the thermal atomic layer deposition of Rh on itself. The slab was cut from the crystal at rev-vdW-DF2's lattice (a = 3.811 Å), and is 6.6 Å thick, with its lowest 50% of atoms held. In rev-vdW-DF2's tests of this slab with Cl, CO and an adatom, a finer k-mesh than the energies' moved an energy of adsorption by up to 0.01 eV (0.6%), a wider cell (where the site was the same) by 0.04 eV (2.1%), and more held layers by 0.06 eV (3.0%), where the percentages are of those energies' mean size. The clean slab has no moment in rev-vdW-DF2, but r²SCAN+rVV10 has a magnetic state that is 3 meV an atom lower, which isn't used.", "method": "Plane-wave PAW DFT in our DFT code. rev-vdW-DF2 made the structures and vibrations, from starts that learned potentials proposed, and r²SCAN+rVV10, optB88-vdW and RPBE are single points on those structures. optB88-vdW is close kin to rev-vdW-DF2, so their agreement shows little. RPBE has no dispersion, so it binds large fragments too weakly, to the slab and to each other. A star marks what is adsorbed. Energies are electronic, with no zero-point energy unless they say so. PET-MAD ran with D3 dispersion. The slab is Rh64, with its lowest 32 atoms held, in a cell of 1.01 nm² by 22.5 Å, with a dipole correction. Its k-mesh is 2×2 shifted for structures and 3×3 shifted for energies, which are extrapolated from a Gaussian smearing of 0.2 eV. Each energy had a search for lower electronic states. rev-vdW-DF2's also tested for a magnet, and the other methods have spin only where it found one. In a bond or a structure the slab's atoms are marked (s) and the layer's (l), and z is from the slab's highest atom under the layer alone. Atoms count as bonded within 1.22 times the sum of their covalent radii plus 0.1 Å, and hollows of different stacking aren't told apart. Wavenumbers are with the slab held still, so by the reduced mass the stretch of a bond to one of its atoms is too low, by up to about half where that atom is much the lighter. The layer is held still too, so the stretch of a heavy atom's bond to one of its light atoms can be several times too low. The layer's copies are spectators, and whatever the equation names is added to them. Every structure has that same count, which stay whole on the slab but are arranged anew, and its energy is taken against the layer alone, as its own search arranged it, which needn't be the lowest way. What is added can squeeze the spectators into the rest of a small cell, which can cost more than on a wide face at this coverage. Only a metal atom that is added, bare or in a complex, may bond to spectators, and not if one of its ligands is their like. Any other bond to one counts as another species, and so as another step. Whether such a layer would form, or last at a process's temperature, isn't tested here.", "the_layer_alone_in_rev-vdW-DF2": {"copies_by_their_bonds": {"Cl to 3 Rh": 4, "Cl to 2 Rh": 2}}, "known_errors": ["Against 9 binding energies of H, O and small molecules on Ru, Rh and Ir, derived from measurements, the mean absolute error was 0.33 eV (29% of the mean size) in rev-vdW-DF2, 0.49 (43%) in r²SCAN+rVV10, 0.33 (29%) in optB88-vdW and 0.29 (25%) in RPBE. In rev-vdW-DF2, all of them were too strong. RPBE's error is mostly that of NH₃ and two alkanes, which it binds too weakly or not at all. In rev-vdW-DF2, 7 differences between them of over 0.2 eV (0.61 on average) were 25% off, and 100% had the right sign. So rev-vdW-DF2 missed our pass mark (0.2 eV and 25%, with differences under 50% off and 85% right in sign). Trends between faces are barely tested. No measured case had a halogen, a precursor or a large ligand, or was on Mo or a compound.", "That check is of clean faces. Among spectators only two values were checked, water's binding among O on Ru and CO's barrier to burning among O on Rh (with 0.44 of a layer, against the measured 0.5), and the mean absolute error was 0.18 eV (20% of the mean size) in rev-vdW-DF2, 0.33 (37%) in r²SCAN+rVV10, 0.18 (21%) in optB88-vdW and 0.27 (30%) in RPBE. These are too few for a pass.", "A lower arrangement may exist. A fragment that is no step's reactant has seldom had such a start.", "Of 161 random states and tops on covered faces, a search twice as long from another seed found one lower by over 0.1 eV for 29 (18%), by 1.12 eV at most, and only a higher one for 25. It found one for 1 of the 2 that had none.", "In 14 random cases with no spin in the narrower cells, VASP's r²SCAN+rVV10 gave the saddles' heights over their two ends within 0.008 eV of this program's on average (1.0% of their mean size), and 0.04 eV at worst."], "search": "The learned potential PET-MAD relaxed 72 starts, and then 32 changes to the lowest. Some were set aside, as it bonded to a spectator (6 starts). Another learned potential relaxed the lowest again. DFT relaxed 5 of the proposed structures.", "reaction": "H2O(g) → OH* + 0.5 H2(g)", "its_energy_eV": {"covered": {"rev-vdW-DF2": 0.33, "r²SCAN+rVV10": 0.26, "optB88-vdW": 0.24, "RPBE": 0.78, "range": "0.54 eV, 134% of their mean size (0.09 eV without RPBE)", "signs": "agree"}, "clean": {"rev-vdW-DF2": -0.02, "r²SCAN+rVV10": -0.18, "optB88-vdW": -0.05, "RPBE": 0.53}}, "rise_from_the_clean_face_eV": {"rev-vdW-DF2": 0.35, "r²SCAN+rVV10": 0.44, "optB88-vdW": 0.28, "RPBE": 0.25, "range": "0.19 eV, 58% of their mean size (0.16 eV without RPBE)", "signs": "agree"}, "in_rev-vdW-DF2": {"bonded": "O to 2 Rh", "bonded_on_the_clean_face": "O to 3 Rh", "bonds_to_the_slab_Å": {"O1–Rh(s)": [2.09, 2.11]}, "own_bonds_Å": {"O1–H2": 0.98}, "bader_charge_e": -0.4, "bader_charges_e": {"O1": -0.95, "H2": 0.56}, "work_function_eV": {"the_layer_alone": 5.45, "with_it": 5.62}, "wavenumbers_cm-1": "176 238 414 665 690 3538", "to_the_nearest_spectators_Å": ["H2–Cl(l) 3.06", "H2–Cl(l) 3.19", "O1–Cl(l) 3.32"], "structure_Å": "O1 0.00 0.00 1.65; H2 -0.06 0.83 2.16; Rh(s) 1.33 0.14 0.03; Rh(s) -1.31 0.14 0.00; Cl(l) -2.84 2.11 2.27; Cl(l) 0.10 4.00 1.84; Cl(l) -1.45 -2.98 1.83"}, "run_times": ["a search for a fragment's layers with the learned potential PET-MAD (80 atoms): 1,320 s on 16 vCPUs (AMD EPYC).", "anneals by molecular dynamics, and relaxations with a learned potential, and not DFT (70 atoms): 82 s on one shared H100.", "relaxations with a learned potential, and not DFT, 2 runs (70 to 72 atoms): 1 s each on one shared H100.", "rev-vdW-DF2 relaxation of a slab in our DFT code, 9 runs (70 to 72 atoms): 43 to 175 s each on 16 vCPUs (AMD EPYC, Intel Xeon).", "rev-vdW-DF2 single point on a slab in our DFT code, with a search for lower electronic states, 3 runs (70 to 72 atoms): 22 to 989 s each on 16 vCPUs (AMD EPYC, Intel Xeon).", "a search for a fragment's poses with the learned potential PET-MAD (66 atoms): 67 s on 16 vCPUs (AMD EPYC).", "a search for a fragment's poses among spectators with the learned potential PET-MAD (72 atoms): 514 s on 16 vCPUs (Intel Xeon).", "r²SCAN+rVV10 single point on a slab in our DFT code, with a search for lower electronic states, 2 runs (70 to 72 atoms): 106 to 207 s each on 16 vCPUs (AMD EPYC, Intel Xeon).", "optB88-vdW single point on a slab in our DFT code, with a search for lower electronic states, 2 runs (70 to 72 atoms): 40 to 74 s each on 16 vCPUs (AMD EPYC).", "RPBE single point on a slab in our DFT code, with a search for lower electronic states, 2 runs (70 to 72 atoms): 27 to 51 s each on 16 vCPUs (AMD EPYC).", "rev-vdW-DF2 force constants of an adsorbate by finite differences in our DFT code (72 atoms): 195 s on 16 vCPUs (AMD EPYC)."]}